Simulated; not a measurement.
{"material": "amorphous Ge₈S₅₀Te₄₂", "nominal_atomic_percent": {"Ge": 8.0, "S": 50.0, "Te": 42.0}, "how_its_cells_were_made": "A learned potential (a NEP) cooled 6 melts of about 100 atoms (starting temperature 1200 K) at 0.7 K/ps, under 0.3 GPa, and another, PET-MAD, annealed them. VASP, in r²SCAN+rVV10 without spin, then relaxed each glass's atoms and volume at 0 K. The melts were cooled under a load, which was chosen to bring six trial glasses near their measured densities. So fast a quench leaves more disorder than a real glass has, and the composition may really crystallise or unmix.", "cell": "Number 3 of 5. One cell's values scatter about the glass's.", "atoms_in_the_cell": {"Ge": 8, "S": 50, "Te": 42}, "structure": {"method": "A learned potential's quench, last relaxed in r²SCAN+rVV10 by our DFT code.", "cubic_cell_side_angstrom": 14.473, "positions_angstrom": {"Ge": [[13.63, 9.23, 8.3], [8.16, 1.39, 7.01], [5.61, 1.11, 8.44], [1.16, 10.95, 6.99], [10.3, 9.96, 9.37], [4.43, 10.88, 3.41], [13.92, 1.68, 4.47], [12.01, 7.2, 10.51]], "S": [[14.08, 7.62, 9.78], [2.67, 10.52, 2.18], [3.39, 11.04, 7.3], [5.34, 2.16, 10.37], [10.13, 12.19, 9.58], [0.51, 8.85, 6.56], [4.12, 7.47, 12.54], [9.0, 11.75, 6.46], [7.85, 7.77, 1.7], [6.22, 2.55, 6.84], [1.04, 1.52, 6.07], [3.64, 0.18, 7.92], [1.59, 10.23, 12.68], [0.05, 0.58, 2.7], [8.75, 0.78, 4.89], [0.53, 7.37, 13.79], [4.32, 9.13, 4.84], [5.41, 13.5, 1.32], [12.01, 5.59, 6.82], [11.51, 9.3, 7.61], [14.37, 9.29, 13.38], [12.59, 7.9, 4.62], [11.13, 9.14, 11.27], [7.38, 14.23, 8.34], [10.24, 2.75, 13.06], [0.59, 12.31, 5.31], [1.29, 13.84, 12.4], [12.1, 5.86, 12.25], [13.54, 3.82, 4.09], [9.77, 2.62, 7.86], [4.03, 4.51, 2.63], [12.15, 1.07, 5.66], [6.27, 13.05, 4.98], [4.36, 12.97, 4.27], [6.51, 10.5, 2.53], [8.26, 1.36, 1.42], [11.6, 11.42, 13.97], [8.86, 6.19, 11.15], [8.65, 11.53, 11.99], [9.42, 11.38, 4.53], [11.61, 13.37, 2.14], [6.0, 6.85, 13.0], [4.04, 5.53, 0.87], [2.98, 0.05, 11.55], [6.08, 12.97, 13.96], [14.47, 11.23, 8.88], [12.84, 12.17, 0.98], [4.92, 7.88, 3.33], [11.26, 0.28, 0.68], [8.2, 9.3, 8.99]], "Te": [[10.8, 13.25, 7.54], [3.32, 5.8, 10.67], [3.84, 7.52, 8.47], [8.71, 5.56, 1.47], [6.52, 4.2, 13.23], [12.73, 11.74, 5.02], [9.81, 13.22, 13.81], [10.56, 5.88, 8.75], [2.78, 3.52, 8.82], [3.58, 12.58, 9.16], [4.11, 1.6, 13.21], [0.43, 6.93, 1.74], [2.84, 0.79, 0.96], [7.19, 7.82, 10.71], [10.54, 6.75, 3.99], [8.23, 1.61, 13.42], [1.59, 4.28, 3.36], [7.45, 4.32, 3.6], [7.65, 5.88, 7.01], [13.17, 3.72, 8.09], [1.51, 4.29, 13.26], [4.91, 6.01, 6.52], [12.91, 9.76, 3.04], [3.36, 8.05, 1.39], [2.03, 12.2, 14.09], [11.23, 7.42, 14.21], [7.2, 4.08, 10.55], [9.98, 9.04, 1.97], [12.36, 5.56, 1.41], [5.02, 10.84, 13.29], [7.68, 9.74, 13.06], [0.24, 1.62, 9.7], [6.15, 2.4, 2.06], [0.52, 2.47, 0.84], [13.91, 3.65, 11.59], [12.24, 0.27, 10.12], [2.83, 2.08, 4.6], [10.46, 2.37, 4.45], [8.58, 8.05, 5.59], [7.56, 12.63, 2.87], [0.99, 5.06, 7.49], [10.11, 2.15, 10.38]]}}, "density": {"method": "The volume that VASP's r²SCAN+rVV10 gave after the learned potential's quench.", "known_error": "It was about 4% under the measured density in 32 chalcogenide glasses and films.", "g_per_cm3": 4.13}, "thermal_conductivity": {"method": "Calculated by the harmonic theory of Allen and Feldman, in r²SCAN+rVV10 without spin, by our plane-wave PAW DFT code. That relaxed the cell's atoms again at its volume, to 0.003 eV/Å, and found its force constants by perturbation theory, at 300 eV and Γ. They were interpolated to 4×4×4 wavevectors. The long-ranged forces of the Born charges are left out in this cell, where the filled and empty levels at that k-point, which may be a defect's, lie within 0.5 eV, and the levels there are smeared by 0.05 eV. A mode's diffusivity sums its couplings to the others by the heat flux, and we gave that sum's delta function a Gaussian's standard deviation of 0.43 meV, which is four spacings of the lower half of the modes. The modes have Bose–Einstein statistics, and the structure is frozen at every temperature. Anharmonicity, the long free paths of sound waves, any electrons' heat and a film's interfaces are left out.", "known_error": "It usually reads low, and it failed its check on changes. For about 35 chalcogenide glasses and films at room temperature, it gave a median of about 0.75 of the measured value, and 0.6 to 1.15 for eight in ten. Most bulk selenides read about 0.7, as did Ge₂Sb₂Te₅, the best-measured film, while one laboratory's films and two Te-rich glasses mostly read high. It followed the changes among bulk Ge–Ga–Se glasses, but among like tellurides it did worse than assuming none. Other temperatures are unchecked, and many such glasses soften or crystallise below 600 K.", "at_300_k_w_per_m_k": 0.152, "along_x_y_and_z_at_300_k_w_per_m_k": [0.152, 0.162, 0.141], "by_temperature_w_per_m_k": {"100 K": 0.139, "150 K": 0.146, "200 K": 0.149, "250 K": 0.151, "300 K": 0.152, "400 K": 0.152, "500 K": 0.153, "600 K": 0.153}}, "notes_on_the_results": {"remarks": ["One melt gave no relaxation. The relaxation stalled."]}, "run_times": ["r²SCAN+rVV10 relaxation, perturbation theory and Allen–Feldman sums in our DFT code (100 atoms): 775 s on 16 vCPUs (AMD EPYC)."]}